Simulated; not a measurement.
{"formula": "FePO4", "space_group": "P6_422", "property": "band gap and magnetic moments under pressure", "method": {"name": "r²SCAN+U (U = 2.5 eV on Fe), from cells of slightly less and more volume with the shape and atoms relaxed, at 0 K", "program": "dft", "known_error": "In our tests of r²SCAN on nine mostly stiff crystals without moments, the gap's dE/d ln V was on average 1.0 eV from the measured one and its dE/dP 7 meV per GPa, though a soft crystal's error per GPa can be many times that, and those tests say nothing of a magnet's slopes."}, "notes": ["The remaining notes are on the crystal's structure and ground state.", "A real form can lie above another if it is made at high pressure or temperature. DFT can also misrank two forms, as r²SCAN puts rutile above anatase, and hcp Co above bcc.", "In our tests on oxides, the gap in r²SCAN with a U missed measured ones by 0.5 eV on average, and was about as often too wide as too narrow.", "r²SCAN+U can choose the wrong magnetic order, or give one to a crystal that really has none."], "caution": "Some of these results are doubtful; see the notes after them.", "structure": {"cell": {"a": 5.327, "c": 11.759}, "sites": [["Fe", "3c", 0.5, 0, 0], ["P", "3d", 0.5, 0, 0.5], ["O", "12k", 0.1867, 0.4225, 0.7589]], "relaxed_in": "r²SCAN+U (U = 2.5 eV on Fe)", "starting_structure": "a calculated one from the Materials Project"}, "values": {"gap_slope_with_pressure_meV_per_GPa": 44.6, "gap_slope_with_log_volume_eV": -4.61, "least_direct_gap_slope_with_log_volume_eV": -4.3, "log_moment_slope_with_log_volume": 0.03, "hydrostatic_bulk_modulus_GPa": 103}, "measured": ["Measured on FePO4 (P3121): bulk modulus 24.2 GPa (high-pressure neutron powder diffraction)."], "ground_state": {"method": "r²SCAN+U", "program": "dft", "energy_above_hull_meV_per_atom": 39, "band_gap_eV": 3.0, "magnetic_order": "antiferromagnetic"}, "notes_on_the_results": {"notes": ["With 2% less and more volume (steps of 0.02 in ln V), and the shape and atoms relaxed, in the same magnetic order, the pressure changes by +2.12 and −2.00 GPa, which is a bulk modulus of 103 GPa. Each 1% of volume changes a by 0.42% and c by 0.16%.", "The r²SCAN+U gap changes by +90 meV when squeezed and by −94 meV when stretched, so dE/d ln V is −4.61 eV and dE/dP is 44.6 meV per GPa.", "The least direct gap changes by +83 meV when squeezed and by −89 meV when stretched, so its dE/d ln V is −4.30 eV and its dE/dP is 41.6 meV per GPa.", "The integral of the spin density's size, which is 0.82 μB per atom, changes by −0.06% when squeezed and by +0.05% when stretched, so d ln m/d ln V is 0.03.", "A small strain leads to a lower energy, so the structure may be unstable, and these results are for it with its symmetry kept.", "The remaining notes are on the crystal's structure and ground state.", "The crystal lies 39 meV per atom above another structure of this formula, one from the Materials Project in space group P-1.", "Another structure of this formula, a measured one (COD 1518115) in space group P3_121, lies 23 meV per atom below the crystal."]}, "run_times": {"this_property": ["r²SCAN+U relaxation in a fixed cell, 7 runs (36 atoms, 98 k-points, spin-polarised): from 31 s (2 steps) to 58 s (4 steps) on 16 vCPUs (AMD EPYC), summing to 5.0 min.", "r²SCAN+U single point with band energies, 3 runs (36 atoms, 98 k-points, spin-polarised): from 27 s to 41 s (both of those: bands at 15 k-points) on 16 vCPUs (AMD EPYC), summing to 1.7 min.", "Together these used 1.8 vCPU-hours."]}}